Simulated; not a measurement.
{"formula": "BaCrO4", "space_group": "Pnma", "property": "the elastic constants, and the bulk, shear and Young's moduli", "method": {"name": "small strains, starting from the crystal as relaxed in r²SCAN+D4", "program": "our DFT code", "run_in": "r²SCAN+D4", "as_run": ["Our DFT code strained the relaxed crystal, in r²SCAN+D4."], "in_general": "The cell is strained slightly along each independent direction, its atoms are relaxed, and the elastic constants are read from the stresses, in the ground state's own method and magnetic order. The moduli are Hill's means for a dense polycrystal at 0 K. They say how a perfect crystal gives at first, and nothing of when it yields or breaks. Our DFT code, VASP or ABINIT gives the forces and stresses, and our own scripts fit the constants to them. Outside our DFT code they also relax the atoms, and they correct VASP's stress for its cutoff."}, "notes": ["Our DFT code strained the relaxed crystal, in r²SCAN+D4."], "caution": "Some of these results are doubtful; see the notes after them.", "structure": {"cell": {"a": 9.074, "b": 5.505, "c": 7.304}, "sites": [["Ba", "4c", 0.1833, 0.25, 0.1563], ["Cr", "4c", 0.0587, 0.25, 0.6939], ["O", "4c", 0.1846, 0.25, 0.5344], ["O", "4c", 0.3915, 0.25, 0.8873], ["O", "8d", 0.0817, 0.0083, 0.823]], "relaxed_in": "r²SCAN+D4", "starting_structure": "a calculated one from the Materials Project"}, "values": {"bulk_modulus_in_GPa": 57, "shear_modulus_in_GPa": 16, "Young's_modulus_in_GPa": 43}, "notes_on_the_results": {"notes": ["Elastic constants in GPa (atoms relaxed under strains of about 1%, x along a and y in the plane of a and b): C₁₁ = 95.4, C₁₂ = 51.2, C₁₃ = 39.1, C₂₂ = 77.6, C₂₃ = 27.5, C₃₃ = 110, C₄₄ = 2.9, C₅₅ = 30.5, C₆₆ = 19.9.", "A polycrystal, by Hill's mean: bulk modulus 56.9 GPa, shear modulus 15.7 GPa, Young's modulus 43.3 GPa, Poisson's ratio 0.37. The crystal is so anisotropic that the mean is only a rough guide, since Reuss's and Voigt's bounds put the shear modulus between 9.9 and 21.6 GPa.", "A scan of these strained cells with the program dftd4 found no sharp step in D4."]}, "run_times": {"this_calculation": ["Our DFT code, r²SCAN+D4 relaxation in a fixed cell for the elastic constants, 7 runs (24 atoms, 48 k-points): from 20 s (3 steps) to 94 s (10 steps) on 16 vCPUs, summing to 6.4 min.", "dftd4, D4 dispersion coefficients under strain (24 atoms): 2 s on 4 vCPUs (AMD EPYC).", "Together these used 1.7 vCPU-hours."]}}